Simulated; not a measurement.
{"formula": "CH9Cl2N5", "space_group": "P2_1/c", "property": "spin–orbit splittings at the band edges", "method": {"name": "r²SCAN with spin–orbit coupling", "program": "dft", "known_error": "In our tests on 11 semiconductors with no atom heavier than tellurium, r²SCAN's split-off energies were typically 5% under the measured ones (in Carrier and Wei, arXiv:cond-mat/0403409), while its gaps are usually too narrow, and its spin splittings have had only one test against measurement (Sakano et al., arXiv:1205.3005)."}, "notes": ["The bands, and so the gap, were made self-consistent with spin–orbit coupling, with no atom moved.", "The crystal has an inversion, which with time reversal keeps every level twofold, so no band's spins are split.", "Coordinates of k are in the reciprocal axes of the conventional cell.", "The remaining notes are on the crystal's structure and ground state.", "In a crystal of molecules, the gap in r²SCAN+rVV10 was typically 35 to 45% narrower than by G₀W₀ in our tests."], "structure": {"cell": {"a": 4.52, "b": 21.225, "c": 6.894, "beta": 94.76}, "sites": [["C", "4e", 0.0752, 0.1241, 0.115], ["H", "4e", 0.0076, 0.0786, 0.5559], ["H", "4e", 0.1239, 0.6855, 0.7762], ["H", "4e", 0.1885, 0.7018, 0.4464], ["H", "4e", 0.1939, 0.6452, 0.1695], ["H", "4e", 0.1901, 0.2177, 0.8208], ["H", "4e", 0.2364, 0.0455, 0.4068], ["H", "4e", 0.3029, 0.1218, 0.4861], ["H", "4e", 0.3367, 0.0466, 0.12], ["H", "4e", 0.3635, 0.0978, 0.9262], ["N", "4e", 0.0393, 0.6706, 0.4952], ["N", "4e", 0.0509, 0.6113, 0.2164], ["N", "4e", 0.0587, 0.1784, 0.8188], ["N", "4e", 0.141, 0.0884, 0.4423], ["N", "4e", 0.3001, 0.0904, 0.0623], ["Cl", "4e", 0.3224, 0.5428, 0.7838], ["Cl", "4e", 0.4675, 0.7083, 0.045]], "relaxed_in": "r²SCAN+rVV10", "starting_structure": "a measured one from the Crystallography Open Database"}, "values": {"r²SCAN_gap_without_the_coupling_eV": 5.26, "r²SCAN_gap_with_the_coupling_eV": 5.26, "valence_top_at": "near k = (0.17, 0, 0)", "conduction_bottom_at": "Γ", "valence_spin_splitting_meV": 0, "valence_spin_splitting_coefficient_α_eV_Å": 0, "conduction_spin_splitting_meV": 0, "conduction_spin_splitting_coefficient_α_eV_Å": 0}, "ground_state": {"method": "r²SCAN+rVV10", "program": "dft", "energy_above_hull_meV_per_atom": 188, "magnetic_order": "none"}, "notes_on_the_results": {"notes": ["Without the coupling, neither edge is a threefold level that lies clear of the other bands, so no split-off energy is given."]}, "run_times": {"this_property": ["r²SCAN single point, 2 runs (68 atoms): 16 s (18 k-points) and 26 s (80 k-points) on 16 vCPUs (Intel Xeon).", "r²SCAN single point with band energies, 3 runs (68 atoms, 18 k-points): from 18 s (bands at 11 k-points) to 50 s (bands at 71 k-points) on 16 vCPUs (Intel Xeon), summing to 91 s.", "r²SCAN+SOC single point with band energies (68 atoms, 18 k-points, with a search for the band edges over many further k-points): 31 s on 16 vCPUs (Intel Xeon).", "Together these used 44 vCPU-minutes."]}}